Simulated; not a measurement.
{"formula": "Li3BO3", "space_group": "P2_1/c", "property": "the electronic and static permittivities, Born charges and optical vibrations at Γ", "method": {"name": "the dielectric response, starting from the crystal as relaxed in r²SCAN", "program": "our DFT code", "run_in": "r²SCAN", "as_run": ["Our DFT code calculated the response to a field and the vibrations at Γ by perturbation theory in r²SCAN, for the relaxed crystal."], "by_quantity": ["birefringence: r²SCAN, of the electrons alone, at long wavelengths; in size", "refractive index: r²SCAN, of the electrons alone, at long wavelengths"], "in_general": "Perturbation theory gives the electronic permittivity and, except in most magnets, the Born charges. Where it can't take the ground state's functional, another stands in. Harmonic vibrations give the ions' part. Against measurements, r²SCAN's electronic permittivity was typically 5% off (HSE06's 2%), at worst 31% high or 66% low, and the top frequency 3%. Across 120 crystals, r²SCAN's static permittivity was typically 4% off below 20, and 21% above. Our DFT code gives the electrons' response and force constants. A repeat uses VASP. Our own scripts take slopes where runs give only forces or Berry phases, impose symmetry and sum rules, find the modes, and apply Gonze and Lee's formulas."}, "notes": ["Our DFT code calculated the response to a field and the vibrations at Γ by perturbation theory in r²SCAN, for the relaxed crystal."], "values": {"electronic_permittivity": 2.54, "static_permittivity": 6.6, "refractive_index": 1.592, "birefringence": 0.068, "lowest_optical_vibration_at_Γ_in_cm⁻¹": 120, "highest_vibration_at_Γ_without_the_longitudinal_shift_in_cm⁻¹": 1386, "highest_vibration_at_Γ_with_the_longitudinal_shift_in_cm⁻¹": 1406}, "structure": {"cell": {"a": 3.24, "b": 9.143, "c": 8.272, "beta": 101}, "sites": [["Li", "4e", 0.0087, 0.2324, 0.4826], ["Li", "4e", 0.2239, 0.0231, 0.8879], ["Li", "4e", 0.4076, 0.5729, 0.8671], ["B", "4e", 0.302, 0.1861, 0.2458], ["O", "4e", 0.1363, 0.1736, 0.7215], ["O", "4e", 0.2725, 0.0935, 0.1118], ["O", "4e", 0.4728, 0.1375, 0.4015]], "relaxed_in": "r²SCAN", "starting_structure": "a measured one from the Crystallography Open Database"}, "notes_on_the_results": {"notes": ["Electronic permittivity ε∞, with the ions held: 2.55 along b, and from 2.42 to 2.64 in the plane of a and c, with a mean of 2.54. Well below the gap and above the vibrations, the mean gives a refractive index of 1.592, and the birefringence is 0.068.", "Born charges in e, as means over directions, with their range over an element's sites: Li +0.98 to +1.05, B +1.89, O −1.65 to −1.63.", "Static permittivity, with the ions free and the cell held: 6.13 along b, and from 5.29 to 8.52 in the plane of a and c, with a mean of 6.65. Of the 4.11 that the ions add to the mean, 0.51 comes from the vibration at 394 cm⁻¹ (kinetic energy 82% Li and 15% O), 0.51 from that at 202 cm⁻¹ (57% O and 42% Li) and 0.42 from that at 486 cm⁻¹ (84% Li and 15% O). The polar vibrations' mean frequency, weighted by what each adds and taken over inverse squares, is 342 cm⁻¹. That leaves out those under 202 cm⁻¹, which together add only 0.08.", "Optical vibrations at Γ, without the longitudinal shift, run from 120 to 1386 cm⁻¹, and number 81. The lowest one's kinetic energy is 67% O, 23% Li and 11% B, and the highest one's 71% B and 28% O. With the field that a long polar wave brings, the highest frequency in any direction is 1406 cm⁻¹."]}, "run_times": {"this_calculation": ["Our DFT code, r²SCAN DFPT Γ-point phonons, permittivity and Born charges with their ground state (28 atoms, 48 k-points, further k-points of its own for the field's response): 37 s on 16 vCPUs (AMD EPYC)."]}}